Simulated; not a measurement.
{"formula": "TiFeIrAl", "space_group": "F-43m", "property": "Raman spectrum", "method": {"name": "harmonic modes at Γ, from force constants, Born charges and Raman tensors by perturbation theory in r²SCAN, with Placzek's formula for a powder's areas at 532 nm and 300 K, off resonance", "program": "The DFT code, with our own scripts for the modes, their symmetries and their areas", "known_error": "In our tests on 40 insulators, half of 110 measured Raman lines were met within 1.4%, and nine in ten within 7%."}, "notes": ["Strongest means of largest area. Widths aren't calculated, and a narrow line may stand taller.", "Stability away from Γ wasn't calculated.", "The values leave out spin–orbit coupling.", "The remaining notes are on the crystal's structure and ground state.", "In an intermetallic compound, boride, carbide or silicide of a transition metal, the gap in r²SCAN can be too wide as well as too narrow."], "caution": "Some of these results are doubtful; see the notes after them.", "structure": {"cell": {"a": 5.946}, "sites": [["Ti", "4a", 0, 0, 0], ["Fe", "4c", 0.25, 0.25, 0.25], ["Ir", "4d", 0.75, 0.75, 0.75], ["Al", "4b", 0.5, 0.5, 0.5]], "relaxed_in": "r²SCAN", "starting_structure": "a calculated one from the Open Quantum Materials Database"}, "values": {"lines_allowed_by_symmetry": 3, "strongest_line_cm-1": null, "strongest_line_percent_of_area": null, "strongest_line_efficiency_1e-9_per_cm_per_sr": null, "total_efficiency_1e-9_per_cm_per_sr": null, "lines": [{"frequency_cm-1": 241, "symmetry": "T2", "area_percent_of_strongest": null, "kinetic_energy_and_motion": "Fe 42%, Ir 39%"}, {"frequency_cm-1": 279, "symmetry": "T2", "area_percent_of_strongest": null, "kinetic_energy_and_motion": "Ti 60%, Fe 37%"}, {"frequency_cm-1": 345, "symmetry": "T2", "area_percent_of_strongest": null, "kinetic_energy_and_motion": "Al 84%"}], "optical_modes_by_where_symmetry_allows_them": {"Raman and infrared": "3T2"}, "mean_electronic_permittivity": 28.5}, "ground_state": {"method": "r²SCAN", "program": "dft", "energy_above_hull_meV_per_atom": 0, "magnetic_order": "none"}, "notes_on_the_results": {"notes": ["In r²SCAN the least direct gap is only 0.66 eV, under our limit of 0.7 eV, below which a response of third order depends strongly on the gap, and may not be converged. So the lines' areas are unsettled, and nothing that rests on them counts as a value.", "By the unsettled areas, the line of largest area, at 241 cm⁻¹ and of symmetry T2, has an efficiency of 929 × 10⁻⁹ per cm and steradian, and 74% of the area of all the transverse lines. Together, they have 1256 × 10⁻⁹ per cm and steradian.", "With a least direct gap of only 0.66 eV in r²SCAN, the Raman strengths are rough, and in our test a gap of 1.2 eV gave ZnO the wrong strongest line. They grow fast as a gap narrows, so any error in the gap shows in them, and a laser of 2.33 eV that is near the real gap, or above it, gives other strengths, by resonance.", "Polar modes are given at their transverse frequencies, with only the Raman area that is scattered within about 15 cm⁻¹ of those. Their longitudinal and oblique waves scatter at other frequencies, up to 368 cm⁻¹, and are left out of the lines, the total and the shares."]}, "run_times": {"this_property": ["r²SCAN DFPT Γ-point phonons, permittivity and Born charges with their ground state (4 atoms, 9×9×9 k-mesh, 14×14×14 k-mesh for the density and further k-points of its own for the field's response): 46 s on 4 vCPUs (AMD EPYC).", "r²SCAN DFPT Raman tensors and χ⁽²⁾ with their ground state (4 atoms, 6×6×6 k-mesh, 14×14×14 k-mesh for the density and further k-points of its own for the field's response): 70 s on 16 vCPUs (AMD EPYC).", "Together these used 22 vCPU-minutes."]}}